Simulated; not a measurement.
{"formula": "TeO2", "space_group": "P4_12_12", "property": "refractive index and optical absorption", "method": {"name": "r²SCAN by independent particles, moved to HSE06's gap, without excitons, local fields, phonons or spin–orbit coupling", "program": "dft", "known_error": "In our tests on 54 crystals with direct gaps over 1.2 eV, it missed the refractive index measured below the gap by 3% on average, while Abbe numbers were about a quarter too high, and absorption near the edge was often only half the measured."}, "notes": ["If p, d or f levels of Te form a band edge, spin–orbit coupling mixes them, which can brighten a weak or forbidden transition, though not one that parity forbids.", "Coordinates of k are in the reciprocal axes of the conventional cell.", "The remaining notes are on the crystal's structure and ground state.", "The gap in r²SCAN is typically 20 to 30% too narrow, by our tests."], "caution": "Some of these results are doubtful; see the notes after them.", "structure": {"cell": {"a": 4.845, "c": 7.7}, "sites": [["Te", "4a", 0.0299, 0.0299, 0], ["O", "8b", 0.1392, 0.2618, 0.1841]], "relaxed_in": "r²SCAN", "starting_structure": "a measured one from the Crystallography Open Database"}, "values": {"refractive_index_at_long_wavelengths": 2.21, "electronic_permittivity": 4.86, "refractive_index_at_589_nm": 2.29, "refractive_index_at_589_nm_by_polarisation": {"across c": 2.25, "along c": 2.37}, "birefringence_at_long_wavelengths": 0.115, "birefringence_at_589_nm": 0.126, "abbe_number": 20, "onset_of_direct_absorption_at_1_per_μm_eV": 4.21, "onset_above_band_gap_eV": 0.06, "onset_of_direct_absorption_at_10_per_μm_eV": 4.51, "direct_absorption_at_589_nm_per_μm": 0, "efficiency_of_an_ideal_solar_cell_0.5_μm_thick_by_direct_absorption_percent": 0.0}, "measured": ["The measured optical gap is 3.69 eV, from a Tauc plot for an indirect gap, at room temperature, by diffuse reflectance, on a powder, taken here to be of the form with space group P4_12_12 (Han et al., Materials Advances, 2024).", "The measured refractive index is 2.348, for light of 1,060 nm polarised along c (quoted by Tretiakov et al., Acta Physica Polonica A, 2015).", "The measured refractive index is 2.204, for light of 1,060 nm polarised in the basal plane (quoted by Tretiakov et al., Acta Physica Polonica A, 2015).", "A measured optical gap includes the effect of vibrations, which usually narrow it, by as much as 1 eV in the widest gaps. The exciton's binding lowers it too, and only some calculations include that. It can lie above a calculated one where the gap is indirect or forbidden, or where it is read from a Tauc plot, which depends on the kind of transition that is assumed.", "An index that is measured with visible or near-infrared light lies above its long-wavelength limit, and the more so the nearer the light is to the gap.", "Measured: electronic permittivity 5.38 (alpha, tetragonal paratellurite, single crystal, along c, 300 K, FT-IR reflectance).", "Measured: refractive index 2.35.", "Measured: refractive index 2.26 (in the basal plane).", "Measured: refractive index 2.41 (along c).", "Measured: refractive index 2.352 (tetragonal, at 1000 nm, along c).", "Measured: refractive index 2.26 (at 633 nm).", "Measured: refractive index 2.159 (paratellurite, single crystal, at 6000 nm, along c).", "Measured: size of the birefringence 0.16 (paratellurite, single crystal, at 589 nm)."], "ground_state": {"method": "r²SCAN", "program": "dft", "energy_above_hull_meV_per_atom": 0, "magnetic_order": "none"}, "notes_on_the_results": {"notes": ["Every transition is moved up by 0.72 eV, which makes the least direct gap 4.21 eV, as in HSE06. The band gap in HSE06 is 4.15 eV, and without phonons nothing is absorbed between the two.", "The transition across r²SCAN's least direct gap, at a point near k = (0.24, 0.24, 0), is weak: its Kane energy 2|p|²/m is 0.55 eV, as a mean over polarisations (0.49 across c and 0.67 along c). The first transition at that point whose mean Kane energy is 1 eV or more lies 0.54 eV higher.", "Up to 11 eV, the mean ε₂, smoothed, has peaks of 7.2 at 5.5 eV, 6.1 at 6.8 eV and 5.6 at 7.8 eV.", "Spin–orbit coupling, which is left out, narrows the least direct gap by 0.10 eV, and may move the onsets by as much.", "The onsets share the error of HSE06's gap. In our tests on crystals other than halides to which it gave 4 to 6 eV, HSE06 missed 14 measured band gaps by 0.4 eV on average, nearly always too narrow, and 28 edges of absorption by as much, either way."]}, "run_times": {"this_property": ["HSE06 single point with band energies (12 atoms, 32 k-points, bands at 2 k-points): 29 s on 16 vCPUs (AMD EPYC).", "r²SCAN single point with independent-particle optics, 2 runs (12 atoms, 96 k-points): 9 s (1 k-point for the optics, 20 empty bands) and 2.1 min (39 empty bands) on 4 vCPUs (AMD EPYC).", "Together these used 17 vCPU-minutes."]}}